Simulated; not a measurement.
{"material": "amorphous SiO₂/largely crystalline HfO₂ with an oxide layer of 75% Lu and 25% W", "family": "dipole layers between amorphous silica and largely crystalline hafnia", "design": {"dopant": "W", "codopant": "Lu", "share": 75}, "added_cations_1e14_per_cm2": {"Lu": 5.44, "W": 1.81}, "method": "Learned potentials made this structure. NEP89 quenched the two films, and PET-MAD relaxed them, and then, with every mass set to 25 u, melted the middle of the stack at 5000 K, held it at 3200 K for 4.5 ps, cooled it to 1400 K in 9 ps and then to 100 K, and relaxed it. r²SCAN at 500 eV (PAW, Γ point, dipole correction) then relaxed it for up to 12 steps, towards 0.12 eV/Å. Atoms tagged 0 stayed where the potentials put them, and those tagged 2 moved as one body. The undoped stacks' and crystalline oxides' values were calculated beforehand in the DFT code, with the same PAW files. A threshold shift is the vacuum step of a blank, which is the same stack with a layer of HfO₂, less this stack's.", "check_against_measurements": "This method missed its check: for six elements, differences between mean shifts were 0.32 V off, where 0.25 was allowed and predicting no change gives 0.44. That supports a large change's direction, and not its size. The other quantities are unchecked. No measured shift was compared for Lu. No measured shift was compared for W.", "limits": "There is no silicon channel, gate metal or fixed charge, and the layer was put at the interface by hand. The potentials have no explicit long-range electrostatics. PET-MAD's energies favour large dipoles more than r²SCAN's do, so it probably exaggerates differences between layers. The slab's free faces can set its gap. The melt's height is fixed by an assumed volume for each oxide, which the added thickness mostly repeats.", "note": "This is one small glass. Its step scatters from glass to glass by 0.6 to 1.2 V, depending on the layer, so only the mean of many is a prediction. A state's shares are as the DFT code divides it among the atoms, and another division would give other shares.", "zero_of_the_shifts": "The blank only adds HfO₂ to HfO₂, which should shift nothing, yet its vacuum step lies 0.26 ± 0.05 V from that of the stack with no layer, for an unknown cause. So the zero of these shifts is unsure by about that much, and those from the blank were mostly more negative than the measured ones. This layer's mean shift is negative from the blank and positive from the stack with no layer, so the calculation doesn't show which way it moves a threshold.", "threshold_shift_of_all_cells_V": {"mean": -0.104, "standard_error": 0.07, "cells": 127, "mean_from_the_stack_with_no_layer": 0.164}, "r2SCAN": {"vacuum_step_hafnia_less_silica_eV": -1.485, "slab_gap_eV": 3.584, "highest_filled_state_shares": {"O": 0.92, "Si": 0.0, "Hf": 0.03, "Lu": 0.04, "W": 0.0}, "lowest_empty_state_shares": {"O": 0.42, "Si": 0.0, "Hf": 0.35, "Lu": 0.01, "W": 0.22}, "threshold_shift_V": -0.356, "largest_force_left_eV_per_angstrom": 0.362, "dopants": {"Lu": {"effective_coordination_number": 5.24, "oxygen_bond_angstrom": 2.207, "share_of_its_oxygens_on_Si": 0.52, "share_of_its_oxygens_on_Hf": 0.44}, "W": {"effective_coordination_number": 4.41, "oxygen_bond_angstrom": 1.822, "share_of_its_oxygens_on_Si": 0.22, "share_of_its_oxygens_on_Hf": 0.22}}, "Si_O_Si_bridges": 41, "oxygens_on_one_Si": 14, "O_O_bonds": 0}, "structure_from_the_learned_potentials": {"cell_angstrom": [10.5, 10.5, 30.0], "elements": "O Si O Si O O Si Si O Si O Si O O O O Si O O O O Si Si O O O Si O O O O O Si O O O O Si O O O O Si O O Si Si Si O O O Si O O Si O O O O O O Si Si O O O O O Si Si Si Si O Hf O O Hf O O O Hf Hf O O O Hf O Hf O Hf O O Hf O O O O Hf O O O O O Hf Hf O O Hf Hf O O Hf Hf O Hf O O Hf O O O O O O O O Hf O Hf O Hf O O O O O O Hf O O O Hf Hf Hf O O O O Lu Lu Lu W Lu Lu O O O O O Lu O O O W O O O", "tags": "00111000011111000101011110011001010101110110101111110011011000000000001111222222211212111121222212111111212122222222212111122221112212121111211111111111111111111111111", "positions_angstrom": [[10.264, 2.8, 5.62], [2.263, 7.018, 7.164], [5.382, 5.137, 12.326], [5.215, 8.984, 15.232], [4.225, 8.948, 10.161], [3.798, 2.827, 8.409], [10.419, 5.594, 7.66], [8.931, 3.667, 6.128], [3.517, 6.931, 6.161], [6.601, 4.635, 11.306], [3.853, 1.066, 10.145], [3.275, 2.576, 9.941], [6.542, 3.076, 10.907], [6.658, 9.471, 15.878], [2.628, 7.058, 8.744], [5.298, 7.05, 7.985], [6.586, 6.3, 8.577], [5.366, 7.887, 14.1], [7.691, 7.498, 8.642], [9.017, 6.617, 10.782], [1.378, 5.684, 6.981], [0.328, 1.869, 11.02], [0.573, 7.594, 17.643], [9.518, 2.384, 10.17], [0.462, 0.287, 11.064], [4.754, 1.205, 6.468], [3.985, 2.627, 6.805], [6.092, 0.384, 11.036], [10.467, 2.244, 12.599], [5.816, 10.239, 8.438], [1.142, 0.468, 6.25], [2.304, 5.765, 19.063], [9.658, 3.0, 8.69], [1.755, 8.24, 18.645], [2.437, 2.69, 6.256], [2.009, 10.237, 13.445], [10.167, 6.987, 8.436], [9.14, 6.058, 12.295], [3.772, 3.905, 10.748], [7.921, 1.502, 12.472], [7.506, 3.908, 5.342], [1.651, 8.452, 10.704], [4.999, 10.391, 9.94], [3.308, 9.922, 7.56], [4.327, 5.125, 16.382], [5.055, 7.336, 6.398], [0.57, 9.506, 10.121], [9.076, 7.531, 9.489], [6.432, 5.62, 10.035], [5.388, 2.149, 13.063], [9.547, 8.982, 9.974], [3.799, 5.155, 11.802], [1.452, 8.335, 6.656], [1.031, 9.946, 8.656], [3.041, 7.797, 10.156], [1.712, 2.54, 10.494], [5.306, 8.948, 6.174], [3.481, 6.574, 11.124], [8.674, 7.07, 13.448], [5.923, 6.235, 5.532], [10.247, 4.506, 8.842], [1.723, 9.815, 7.235], [6.281, 4.722, 6.103], [6.855, 5.044, 7.593], [4.933, 3.802, 6.175], [8.547, 2.899, 7.511], [9.44, 5.187, 6.438], [0.447, 2.175, 8.105], [0.943, 2.064, 6.535], [4.836, 10.209, 7.132], [9.169, 1.509, 13.466], [6.421, 1.748, 11.919], [7.487, 5.073, 21.006], [6.355, 8.35, 17.723], [0.63, 6.385, 24.594], [0.625, 8.827, 24.656], [9.379, 2.439, 24.233], [2.376, 6.434, 22.636], [4.125, 6.384, 24.593], [2.377, 1.187, 22.652], [2.376, 7.68, 24.225], [4.272, 2.151, 17.936], [2.694, 0.78, 18.775], [9.376, 9.159, 22.843], [5.789, 8.932, 19.6], [5.878, 2.439, 24.234], [4.018, 10.487, 21.09], [5.854, 0.422, 20.312], [6.421, 4.497, 15.011], [1.932, 7.181, 20.448], [5.873, 6.438, 22.635], [1.359, 6.743, 16.54], [0.629, 5.022, 23.118], [2.376, 3.905, 22.836], [7.627, 8.827, 24.658], [0.627, 3.584, 24.652], [7.035, 6.824, 16.372], [9.376, 7.683, 24.226], [5.602, 0.78, 18.388], [2.894, 3.217, 19.114], [4.715, 2.266, 20.495], [7.816, 7.495, 20.396], [9.392, 1.164, 16.785], [9.279, 6.058, 20.395], [4.127, 10.274, 23.134], [0.953, 2.559, 20.735], [9.379, 6.435, 22.639], [1.134, 4.109, 19.323], [7.628, 10.275, 23.136], [5.878, 3.91, 22.839], [7.628, 1.142, 24.611], [2.377, 2.437, 24.234], [0.627, 10.274, 23.135], [9.38, 3.905, 22.834], [7.63, 5.021, 23.115], [0.63, 1.14, 24.61], [4.125, 8.825, 24.654], [9.343, 2.178, 20.656], [4.128, 1.139, 24.609], [5.675, 6.497, 18.582], [1.709, 0.63, 16.003], [9.956, 0.499, 19.723], [7.681, 10.238, 21.06], [5.878, 9.163, 22.846], [7.63, 3.584, 24.649], [5.877, 1.191, 22.652], [5.876, 7.681, 24.225], [4.612, 5.14, 20.959], [6.245, 5.049, 16.918], [4.54, 8.383, 16.641], [4.126, 5.021, 23.117], [2.376, 9.16, 22.843], [7.358, 2.239, 20.469], [9.378, 1.186, 22.653], [9.52, 4.012, 19.779], [7.625, 6.387, 24.589], [0.018, 8.061, 20.687], [2.808, 1.636, 20.56], [0.706, 5.432, 20.997], [3.774, 7.723, 20.753], [4.126, 3.582, 24.65], [5.988, 3.809, 20.342], [8.924, 9.135, 19.954], [5.592, 7.072, 20.574], [8.324, 4.001, 17.039], [0.375, 4.054, 15.592], [0.013, 5.302, 12.507], [7.85, 4.97, 12.281], [1.098, 4.01, 13.62], [4.567, 3.555, 14.424], [8.796, 9.802, 15.927], [2.782, 0.719, 14.595], [3.274, 6.671, 17.33], [0.774, 0.406, 17.9], [4.384, 10.294, 14.78], [5.737, 3.636, 18.363], [9.429, 0.095, 14.114], [8.984, 2.618, 14.662], [8.126, 9.223, 18.125], [6.823, 6.407, 14.134], [10.441, 8.986, 17.044], [10.007, 6.662, 18.541], [0.399, 2.814, 17.845], [9.636, 3.017, 16.412], [2.6, 2.376, 13.855], [4.108, 2.202, 16.022], [3.036, 4.851, 13.184]]}, "structure_after_r2SCAN": {"cell_angstrom": [10.5, 10.5, 30.0], "elements": "O Si O Si O O Si Si O Si O Si O O O O Si O O O O Si Si O O O Si O O O O O Si O O O O Si O O O O Si O O Si Si Si O O O Si O O Si O O O O O O Si Si O O O O O Si Si Si Si O Hf O O Hf O O O Hf Hf O O O Hf O Hf O Hf O O Hf O O O O Hf O O O O O Hf Hf O O Hf Hf O O Hf Hf O Hf O O Hf O O O O O O O O Hf O Hf O Hf O O O O O O Hf O O O Hf Hf Hf O O O O Lu Lu Lu W Lu Lu O O O O O Lu O O O W O O O", "tags": "00111000011111000101011110011001010101110110101111110011011000000000001111222222211212111121222212111111212122222222212111122221112212121111211111111111111111111111111", "positions_angstrom": [[10.264, 2.8, 5.62], [2.263, 7.018, 7.164], [5.42, 4.985, 12.303], [5.334, 8.459, 15.021], [4.198, 8.904, 10.128], [3.798, 2.827, 8.409], [10.419, 5.594, 7.66], [8.931, 3.667, 6.128], [3.517, 6.931, 6.161], [6.636, 4.545, 11.261], [3.883, 1.046, 10.124], [3.294, 2.549, 9.935], [6.596, 2.978, 10.91], [6.906, 8.721, 15.498], [2.628, 7.058, 8.744], [5.298, 7.05, 7.985], [6.586, 6.3, 8.577], [5.318, 7.342, 13.89], [7.691, 7.498, 8.642], [9.113, 6.655, 10.815], [1.378, 5.684, 6.981], [0.358, 1.864, 11.018], [0.766, 6.705, 17.143], [9.546, 2.396, 10.175], [0.485, 0.282, 11.038], [4.754, 1.205, 6.468], [3.985, 2.627, 6.805], [6.136, 0.238, 10.957], [10.475, 2.153, 12.608], [5.816, 10.239, 8.438], [1.142, 0.468, 6.25], [2.519, 4.941, 18.677], [9.658, 3.0, 8.69], [1.884, 7.416, 18.188], [2.437, 2.69, 6.256], [2.721, 10.268, 12.821], [10.167, 6.987, 8.436], [9.234, 6.02, 12.29], [3.812, 3.884, 10.708], [7.963, 1.309, 12.329], [7.506, 3.908, 5.342], [1.612, 8.397, 10.699], [4.981, 10.334, 9.915], [3.308, 9.922, 7.56], [4.58, 4.536, 16.116], [5.055, 7.336, 6.398], [0.569, 9.49, 10.114], [9.086, 7.543, 9.49], [6.459, 5.572, 10.023], [5.335, 1.84, 12.941], [9.532, 9.006, 9.949], [3.827, 5.106, 11.789], [1.452, 8.335, 6.656], [1.031, 9.946, 8.656], [3.021, 7.761, 10.172], [1.739, 2.533, 10.497], [5.306, 8.948, 6.174], [3.494, 6.533, 11.131], [8.773, 7.008, 13.513], [5.923, 6.235, 5.532], [10.247, 4.506, 8.842], [1.723, 9.815, 7.235], [6.281, 4.722, 6.103], [6.855, 5.044, 7.593], [4.933, 3.802, 6.175], [8.547, 2.899, 7.511], [9.44, 5.187, 6.438], [0.447, 2.175, 8.105], [0.943, 2.064, 6.535], [4.836, 10.209, 7.132], [9.231, 1.159, 13.278], [6.456, 1.581, 11.842], [7.7, 4.261, 20.604], [6.649, 7.682, 17.418], [0.87, 5.548, 24.198], [0.865, 7.99, 24.26], [9.619, 1.602, 23.837], [2.616, 5.597, 22.24], [4.365, 5.547, 24.197], [2.617, 0.35, 22.256], [2.616, 6.843, 23.829], [4.514, 1.334, 17.59], [2.931, -0.072, 18.325], [9.616, 8.322, 22.446], [6.078, 8.152, 19.311], [6.119, 1.602, 23.837], [4.26, 9.654, 20.699], [6.117, -0.369, 19.949], [6.645, 3.989, 14.742], [2.135, 6.32, 20.056], [6.113, 5.601, 22.239], [1.665, 5.864, 16.092], [0.869, 4.184, 22.721], [2.617, 3.068, 22.44], [7.868, 7.99, 24.262], [0.867, 2.746, 24.256], [7.337, 6.135, 16.196], [9.616, 6.846, 23.83], [5.874, -0.041, 18.009], [3.096, 2.358, 18.744], [4.917, 1.422, 20.078], [8.065, 6.666, 19.97], [9.61, 0.256, 16.379], [9.509, 5.227, 19.984], [4.367, 9.436, 22.738], [1.188, 1.733, 20.413], [9.62, 5.598, 22.243], [1.361, 3.258, 18.966], [7.868, 9.438, 22.74], [6.118, 3.072, 22.442], [7.868, 0.304, 24.214], [2.617, 1.6, 23.838], [0.867, 9.436, 22.738], [9.621, 3.068, 22.438], [7.87, 4.184, 22.719], [0.87, 0.303, 24.214], [4.365, 7.988, 24.258], [9.622, 1.294, 20.232], [4.368, 0.302, 24.213], [5.874, 5.76, 18.241], [1.922, -0.06, 15.471], [10.325, -0.406, 19.38], [7.964, 9.446, 20.676], [6.118, 8.326, 22.45], [7.87, 2.747, 24.252], [6.118, 0.354, 22.256], [6.116, 6.844, 23.829], [4.824, 4.309, 20.599], [6.53, 4.328, 16.682], [4.772, 7.813, 16.451], [4.367, 4.184, 22.721], [2.616, 8.323, 22.447], [7.607, 1.422, 20.082], [9.618, 0.349, 22.257], [9.761, 3.183, 19.456], [7.865, 5.55, 24.192], [0.241, 7.168, 20.295], [3.007, 0.748, 20.134], [0.948, 4.592, 20.618], [3.982, 6.898, 20.271], [4.366, 2.745, 24.254], [6.199, 2.972, 19.995], [9.19, 8.32, 19.581], [5.825, 6.277, 20.205], [8.329, 3.079, 17.038], [0.314, 3.353, 15.629], [0.043, 5.186, 12.575], [7.901, 4.97, 12.209], [1.165, 3.916, 13.774], [4.596, 3.346, 14.267], [9.062, 8.879, 15.203], [3.137, 0.491, 14.3], [3.554, 6.047, 17.093], [1.005, -0.518, 17.397], [4.59, 9.831, 14.697], [5.845, 2.882, 18.037], [9.585, -0.34, 13.634], [8.888, 1.996, 14.625], [8.449, 8.465, 17.764], [6.907, 6.019, 14.056], [10.664, 8.062, 16.44], [10.237, 5.785, 18.086], [0.529, 1.822, 17.654], [9.666, 2.15, 16.317], [2.61, 2.248, 13.935], [4.339, 1.678, 15.698], [3.073, 4.738, 13.154]]}, "run_times": ["melt and quench of 2 cells with the learned potential PET-MAD, 64 runs (167 atoms): 3,317 to 6,830 s each on 4 vCPUs (AMD EPYC).", "r²SCAN relaxation, 128 runs (167 atoms): 148 to 882 s each on 16 vCPUs (AMD EPYC, Intel Xeon).", "HSE06 single point, 4 runs (167 atoms): 535 to 853 s each on 16 vCPUs (AMD EPYC, Intel Xeon)."]}